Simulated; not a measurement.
{"formula": "Sc4AgZn3", "space_group": "R-3m", "property": "electric field gradients and quadrupole couplings", "method": {"name": "r²SCAN", "program": "dft", "known_error": "In our tests on 74 crystals, 83 quadrupole couplings of various elements lay typically 10% from the measured ones, and within 25% four times in five, though small ones can be far off."}, "notes": ["The gradients are for atoms at rest. Vzz is the tensor's principal value of largest size. A coupling is the size of eQVzz/h, for the isotope's tabulated quadrupole moment Q (Stone, IAEA, INDC(NDS)-0833, 2021). A site's number counts its element's sites in the structure's order."], "caution": "Some of these results are doubtful; see the notes after them.", "values": {"sites": {"Sc1": {"Vzz_1e21_V_per_m2": 0.01}, "Sc2": {"Vzz_1e21_V_per_m2": -0.02}, "Ag": {"Vzz_1e21_V_per_m2": -0.33, "asymmetry": 0.0}, "Zn1": {"Vzz_1e21_V_per_m2": -0.14, "asymmetry": 0.0, "isotope": "67Zn", "quadrupole_coupling_size_MHz": 0.416, "highest_NQR_line_MHz": 0.125}, "Zn2": {"Vzz_1e21_V_per_m2": 0.09, "asymmetry": 0.0, "isotope": "67Zn", "quadrupole_coupling_size_MHz": 0.271, "highest_NQR_line_MHz": 0.081}}}, "structure": {"cell": {"a": 4.742, "c": 23.238}, "sites": [["Sc", "6c", 0, 0, 0.1268], ["Sc", "6c", 0, 0, 0.3767], ["Ag", "3a", 0, 0, 0], ["Zn", "3b", 0, 0, 0.5], ["Zn", "6c", 0, 0, 0.2498]], "relaxed_in": "r²SCAN", "starting_structure": "a calculated one from the Alexandria database"}, "ground_state": {"method": "r²SCAN", "program": "dft", "energy_above_hull_meV_per_atom": 5, "magnetic_order": "none"}, "notes_on_the_results": {"notes": ["At Ag, Zn1 and Zn2, a coarser mesh of k-points may change the gradient by up to a quarter, or by 0.04 × 10²¹ V/m² where it is small.", "At Sc1 the asymmetry comes out as 0.00, with Vzz along c (along its bonds to Ag and Zn), and 45Sc's coupling and highest NQR line as 0.027 and 0.006 MHz. Only Vzz is given as a value, and it shows only that the gradient is near zero, since in a metal so small a one may be mostly the k-mesh's noise.", "At Sc2 the asymmetry comes out as 0.00, with Vzz along c (towards a neighbouring Zn), and 45Sc's coupling and highest NQR line as 0.102 and 0.022 MHz. Only Vzz is given as a value, and it shows only that the gradient is near zero, since in a metal so small a one may be mostly the k-mesh's noise."]}, "run_times": {"this_property": ["r²SCAN single point with electric field gradients, 2 runs (8 atoms): 9 s (1,323 k-points) and 15 s (2,916 k-points) on 16 vCPUs (AMD EPYC)."]}}